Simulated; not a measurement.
{"formula": "Ca4IrO6", "space_group": "R-3c", "property": "vacancy", "of": {"defect": "Ir vacancy", "charge": 0}, "method": {"name": "r²SCAN supercell, relaxed in a fixed cell", "program": "dft", "known_error": "In 25 pure metals the vacancy's energy was 0.3 eV from the measured one on average and up to 1.1 eV off; no alloy or metallic compound was checked, and of magnetic compounds only two oxides, whose O vacancies were 0.3 and 0.9 eV too high."}, "notes": ["The values leave out spin–orbit coupling.", "The remaining notes are on the crystal's structure and ground state.", "The ground state's two gaps alone don't show whether spin–orbit coupling has inverted the bands.", "Without a U, r²SCAN can turn an insulating oxide or halide with moments into a metal.", "The magnetic orders were compared without spin–orbit coupling, which is strong on Ir, and can change which is lowest.", "r²SCAN can give a metal moments that are too large, or that the real one lacks, and can choose the wrong order."], "caution": "The crystal's structure or ground state is in some doubt; see the notes after the results.", "structure": {"cell": {"a": 9.328, "c": 11.144}, "sites": [["Ca", "6a", 0, 0, 0.25], ["Ca", "18e", 0.3615, 0, 0.25], ["Ir", "6b", 0, 0, 0], ["O", "36f", 0.0321, 0.1918, 0.3959]], "relaxed_in": "r²SCAN", "starting_structure": "a measured one from the Crystallography Open Database"}, "values": {"formation_energy_with_its_atom_put_in_its_element_eV": null, "element_as": null, "change_of_net_moment_muB": null}, "ground_state": {"method": "r²SCAN", "program": "dft", "energy_above_hull_meV_per_atom": 30, "magnetic_order": "ferromagnetic", "kind_of_order_is_decided_in_this_method": false}, "notes_on_the_results": {"notes": ["Its energy isn't settled. It changes the moments of atoms over 5.4 Å away by up to 0.3 μB, so the supercell has left the crystal's magnetic state. In a supercell of 88 atoms that repeats every 11.1 Å, the calculation gave 2.96 eV for the vacancy, against fcc Ir (space group Fm-3m). The cell's net moment changed by +3.00 μB. A lone vacancy's energy in this crystal may be very different, so nothing here counts as a value. A learned potential (PET-OMat) gave DFT its first guess.", "The remaining notes are on the crystal's structure and ground state.", "The magnetic order is undecided, since the lowest states are too close to rank with confidence.", "A distortion to a lower symmetry strains the crystal by up to 1.0% and shifts atoms by up to 0.03 Å, which is averaged out in the structure that is given."]}, "run_times": {"this_property": ["The learned potential PET-OMat, relaxations of a supercell with a vacancy (87 atoms, 1 defect position): 57 s on 16 vCPUs (AMD EPYC).", "r²SCAN relaxation in a fixed cell, 3 runs (16 k-points, spin-polarised): from 3.6 min (88 atoms, 6 steps) to 4.1 min (87 atoms, 10 steps) on 16 vCPUs (AMD EPYC), summing to 11 min.", "r²SCAN single point, 5 runs (spin-polarised): from 12 s (22 atoms, 64 k-points) to 11 min (87 atoms, 150 k-points) on 16 vCPUs (AMD EPYC), summing to 15 min.", "Together these used 7.3 vCPU-hours.", "Its runs, timed or not, include those on the perfect crystal, but not any shared ones behind its element's energy."]}}